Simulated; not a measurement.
{"formula": "Tl2CrO4", "space_group": "Pnma", "property": "electric field gradients and quadrupole couplings", "method": {"name": "r²SCAN", "program": "dft", "known_error": "In our tests on 74 crystals, 83 quadrupole couplings of various elements lay typically 10% from the measured ones, and within 25% four times in five, though small ones can be far off."}, "notes": ["The gradients are for atoms at rest. Vzz is the tensor's principal value of largest size. A coupling is the size of eQVzz/h, for the isotope's tabulated quadrupole moment Q (Stone, IAEA, INDC(NDS)-0833, 2021). A site's number counts its element's sites in the structure's order.", "Spin–orbit coupling is left out, which can move the gradients at and beside Tl. In our tests it moved some heavy elements' by next to nothing, and Bi's in Bi₂Se₃ by over half.", "We haven't compared a gradient at Tl1 and Tl2 with measurement, so the known error doesn't cover it.", "The remaining notes are on the crystal's structure and ground state.", "In a chromate or an alkali metal's vanadate, the gap in r²SCAN can be too wide, as four were by 15 to 23% in our tests."], "structure": {"cell": {"a": 7.933, "b": 5.864, "c": 10.812}, "sites": [["Tl", "4c", 0.0071, 0.25, 0.211], ["Tl", "4c", 0.3226, 0.25, 0.9244], ["Cr", "4c", 0.2846, 0.25, 0.5757], ["O", "4c", 0.2289, 0.25, 0.4283], ["O", "4c", 0.491, 0.25, 0.5861], ["O", "8d", 0.2086, 0.018, 0.6407]], "relaxed_in": "r²SCAN", "starting_structure": "a measured one from the Crystallography Open Database"}, "values": {"sites": {"Tl1": {"Vzz_1e21_V_per_m2": -10.2, "asymmetry": 0.39}, "Tl2": {"Vzz_1e21_V_per_m2": -3.51, "asymmetry": 0.13}, "Cr": {"Vzz_1e21_V_per_m2": 1.1, "asymmetry": 0.33, "isotope": "53Cr", "quadrupole_coupling_size_MHz": 4.0, "highest_NQR_line_MHz": 2.04}, "O1": {"Vzz_1e21_V_per_m2": 2.61, "asymmetry": 0.19, "Vzz_axis": "towards a neighbouring Cr", "isotope": "17O", "quadrupole_coupling_size_MHz": 1.62, "highest_NQR_line_MHz": 0.481}, "O2": {"Vzz_1e21_V_per_m2": 3.39, "asymmetry": 0.26, "Vzz_axis": "along a (towards a neighbouring Cr)", "isotope": "17O", "quadrupole_coupling_size_MHz": 2.1, "highest_NQR_line_MHz": 0.621}, "O3": {"Vzz_1e21_V_per_m2": 2.65, "asymmetry": 0.44, "Vzz_axis": "towards a neighbouring Cr", "isotope": "17O", "quadrupole_coupling_size_MHz": 1.64, "highest_NQR_line_MHz": 0.475}}}, "ground_state": {"method": "r²SCAN", "program": "dft", "energy_above_hull_meV_per_atom": 0, "magnetic_order": "none"}, "notes_on_the_results": {"notes": ["By Löwdin's projections, O1's p orbital along the axis of Vzz holds 1.51 electrons, and the two across it 1.61 each on average; O2's p orbital along the axis of Vzz holds 1.49 electrons, and the two across it 1.62 each on average; O3's p orbital along the axis of Vzz holds 1.51 electrons, and the two across it 1.61 each on average. These counts move charge from anions to cations, so they compare only between sites with like neighbours, and to about 0.03 electron. In our tests an imbalance of under 0.2 electron followed the gradient poorly."]}, "run_times": {"this_property": ["r²SCAN single point with electric field gradients (28 atoms, 80 k-points): 14 s on 16 vCPUs (AMD EPYC).", "r²SCAN single point (28 atoms, 80 k-points): 20 s on 16 vCPUs (AMD EPYC).", "Together these used 9.1 vCPU-minutes."]}}